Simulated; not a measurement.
{"formula": "SrCaCuGeSi2", "space_group": "Fmmm", "property": "electric field gradients and quadrupole couplings", "method": {"name": "r²SCAN", "program": "dft", "known_error": "In our tests on 74 crystals, 83 quadrupole couplings of various elements lay typically 10% from the measured ones, and within 25% four times in five, though small ones can be far off."}, "notes": ["The gradients are for atoms at rest. Vzz is the tensor's principal value of largest size. A coupling is the size of eQVzz/h, for the isotope's tabulated quadrupole moment Q (Stone, IAEA, INDC(NDS)-0833, 2021)."], "caution": "Some of these results are doubtful; see the notes after them.", "structure": {"cell": {"a": 8.208, "b": 9.044, "c": 14.129}, "sites": [["Sr", "8h", 0, 0.245, 0], ["Ca", "8f", 0.25, 0.25, 0.25], ["Cu", "8i", 0, 0, 0.3366], ["Ge", "8i", 0, 0, 0.1706], ["Si", "16n", 0.2443, 0, 0.416]], "relaxed_in": "r²SCAN", "starting_structure": "a calculated one from the Open Quantum Materials Database"}, "values": {"sites": {"Sr": {"Vzz_1e21_V_per_m2": 0.88, "asymmetry": 0.62, "isotope": "87Sr", "quadrupole_coupling_size_MHz": 6.5, "highest_NQR_line_MHz": 1.05}, "Ca": {"Vzz_1e21_V_per_m2": -0.15, "asymmetry": 0.99, "isotope": "43Ca", "quadrupole_coupling_size_MHz": 0.15, "highest_NQR_line_MHz": 0.029}, "Cu": {"Vzz_1e21_V_per_m2": 5.24, "asymmetry": 0.21, "Vzz_axis": "along b", "isotope": "63Cu", "quadrupole_coupling_size_MHz": 27.9, "highest_NQR_line_MHz": 14.0}, "Ge": {"Vzz_1e21_V_per_m2": 5.8, "asymmetry": 0.51, "isotope": "73Ge", "quadrupole_coupling_size_MHz": 27.5, "highest_NQR_line_MHz": 4.49}, "Si": {"Vzz_1e21_V_per_m2": 2.32, "asymmetry": 0.71}}}, "ground_state": {"method": "r²SCAN", "program": "dft", "energy_above_hull_meV_per_atom": 14, "magnetic_order": "none"}, "notes_on_the_results": {"notes": ["By Löwdin's projections, Cu's d orbitals hold 9.72 electrons, and dxy + dx²−y² − (dxz + dyz)/2 − dz² is −0.07, with z along the axis of Vzz. These counts move charge from anions to cations, so they compare only between sites with like neighbours, and to about 0.03 electron. A positive imbalance makes Vzz more positive, but uneven p orbitals, which aren't counted, often outweigh it.", "At Sr, Ca, Ge and Si, a coarser mesh of k-points may change the gradient by up to a quarter, or by 0.04 × 10²¹ V/m² where it is small.", "Where the asymmetry is near 1, Vzz's sign and axis say little."]}, "run_times": {"this_property": ["r²SCAN single point with electric field gradients, 2 runs (12 atoms): 7 s (360 k-points) and 15 s (768 k-points) on 16 vCPUs (AMD EPYC).", "r²SCAN single point (12 atoms, 360 k-points): 14 s on 16 vCPUs (AMD EPYC).", "Together these used 9.6 vCPU-minutes."]}}